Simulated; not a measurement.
{"formula": "YBiO3", "space_group": "Pnma", "property": "point defect", "of": {"defect": "Fe on Y's site"}, "method": {"name": "r²SCAN supercell at one k-point, searched from several starting structures in PBEsol, relaxed in VASP, given its energies by single points in our DFT code, corrected for its size, and set against HSE06's band edges", "program": "VASP 6.6.1 for the supercells' structures, with our DFT code for their energies, our DFT code for the band edges and the permittivity, and pydefect 0.10.1 for the correction", "known_error": "Twenty-nine levels of Ti to Cu, nearly all in tetrahedral semiconductors, were 0.2 eV from measured ones on average, but both in gaps of over 3.5 eV were 0.8 too high; formation energies were 0.5 eV off for Schottky and Frenkel pairs, nearly all in halides, and a like calculation of neutral oxygen vacancies was 0.8 eV off. All those tests but the oxygen vacancies' had VASP's energies for the supercells, and not our DFT code's. The cells weren't relaxed again in our DFT code, which would usually change the energies only slightly. A capture's relaxation and emission peak are more sensitive to that."}, "notes": ["Charges from +3 to −3 were calculated, in a supercell of 80 atoms whose images lie 11.5 Å apart. There, at one mean-value k-point, away from Γ, VASP relaxed 42 defect structures with PBEsol, and then, with r²SCAN, the best at each charge that the defect held. A relaxation stops, often at its first step in the second functional, once it is predicted to gain under 4 meV more in the first or 8 meV in the second, and that gain is counted. One that runs out of steps may have up to 50 meV left. The size correction (after Kumagai and Oba) uses a static permittivity of 22 to 39 by axis.", "Only the nearest neighbours are listed, so longer bonds may be left out. In such a compound of Bi, HSE06's gap may be too wide as well as too narrow, and the levels' depths err with it. The edges' error also passes into the formation energies of charged states, and of those with a shallow or localised carrier.", "The remaining notes are on the crystal's structure and ground state.", "With spin–orbit coupling a gap in r²SCAN is usually too narrow, so it needn't be nearer the real one than the gap without."], "caution": "Some of these results are doubtful; see the notes after them.", "structure": {"cell": {"a": 6.233, "b": 8.395, "c": 5.755}, "sites": [["Y", "4a", 0, 0, 0], ["Bi", "4c", 0.0302, 0.25, 0.4875], ["O", "4c", 0.4486, 0.25, 0.6484], ["O", "8d", 0.1798, 0.567, 0.6638]], "relaxed_in": "r²SCAN", "starting_structure": "a calculated one from the Alexandria database"}, "values": {"host_band_gap_eV": 3.94, "stable_charges": [1, 0, -1], "further_charges_may_be_stable": true, "transition_levels": [{"charges": "+1/0", "above_valence_band_eV": 0.67, "below_conduction_band_eV": 3.27}, {"charges": "0/-1", "above_valence_band_eV": 2.03, "below_conduction_band_eV": 1.92}], "formation_energy_with_fermi_level_at_valence_band_top_eV": {"+1": 0.63, "0": 1.3, "-1": 3.33}, "formation_energy_with_fermi_level_in_mid_gap_eV": 1.3, "growth_for_these_energies": {"favours_the_defect": "most", "chemical_potentials_from_elements_at_0_K_eV": {"Fe": -2.73, "Y": -8.03}, "in_equilibrium_with": ["the phases into which the crystal would decompose, in its place", "solid Y₂O₃ from the Materials Project", "solid YFeO₃ from the Materials Project"]}, "unpaired_electrons": {"+1": 4, "0": 5, "-1": 4}, "capture_of_a_carrier": {"charge_before": -1, "captures": "hole", "zero_phonon_line_eV": 2.03, "relaxation_energy_eV": 0.8, "mean_phonon_energy_meV": 52, "huang_rhys_factor": null, "classical_barrier_to_nonradiative_capture_eV": 0.47, "emission_peak_if_radiative_eV": 1.22, "emission_width_at_300_K_eV": 0.55}}, "ground_state": {"method": "r²SCAN", "program": "our DFT code", "energy_above_hull_meV_per_atom": 53, "magnetic_order": "none"}, "notes_on_the_results": {"notes": ["Aligned by the mean electrostatic potential, HSE06's valence-band top lies 0.44 eV below r²SCAN's, and its conduction-band bottom 0.16 eV above r²SCAN's, whose gap is 3.34 eV with the supercell's settings. These values leave out spin–orbit coupling, which narrows the ground state's gap by 0.40 eV. Unless it is said below, a deep level stays put while those edges move, so its depth changes by that edge's shift.", "The formation energies and levels are from single points in our DFT code with r²SCAN, at the same k-point, on the structures that VASP relaxed: the perfect cell's and the defect's at charges of +3, +2, +1, 0, −1, −2 and −3. The elements' energies are our DFT code's too, as the chemical potentials are. The structures, the spins, the orbitals that decide which states count and the relaxation that follows a capture are VASP's. So are r²SCAN's own gap and band edges above.", "It isn't clear whether one of its orbitals shifts with a band edge from r²SCAN to HSE06, which leaves its level (+2/+1) unsettled.", "At a charge of −1, with four unpaired electrons and 93% of the atoms' spin on one Fe, it has 6 O at 2.15 to 2.27 Å, where Y had 6 O at 2.28 to 2.31 Å. At a charge of 0, with five unpaired electrons and 84% of the atoms' spin on one Fe, it has 5 O at 1.88 to 2.18 Å, where Y had 6 O at 2.28 to 2.31 Å (of which 1 O is now 2.59 Å away), and lies 0.3 Å off the site. At a charge of +1, with four unpaired electrons and 86% of the atoms' spin on one Fe, it has 6 O at 1.81 to 2.36 Å, where Y had 6 O at 2.28 to 2.31 Å. At a charge of −3, with four unpaired electrons and 93% of the atoms' spin on one Fe, it has 6 O at 2.06 to 2.42 Å, where Y had 6 O at 2.28 to 2.31 Å, and one O atom has moved 1.3 Å off its site. At a charge of +2, with five unpaired electrons and 70% of the atoms' spin on one Fe, it has 6 O at 1.81 to 2.44 Å, where Y had 6 O at 2.28 to 2.31 Å.", "These energies put the crystal 53 meV per atom above its competing phases of other formulas, so it is taken as level with them, which narrows the chemical potentials' range or fixes them.", "At a charge of −1 the defect can capture a hole from the valence-band top, which frees 2.03 eV. The atoms then move, by 12.6 amu^½ Å in mass-weighted distance, and give 0.80 eV to phonons, so the emission peaks at 1.22 eV. Of that relaxation, 0.29 eV is the correction for the cell's size, mostly for the ions' polarisation beyond it. The motion and its forces are only those within the cell. By the forces that set off that motion, the phonons' mean energy is 52 meV, and so the Huang–Rhys factor is 16. That makes the band 0.48 eV wide at half its height in the cold, and 0.55 eV at 300 K. The two states' parabolas cross 0.47 eV up, which is the classical barrier to capture without light. Any error in HSE06's gap passes into these energies. Stiff modes rule the phonons' mean energy, and far softer ones the atoms' motion, so that Huang–Rhys factor can't be trusted. This isn't the light of a transition within Fe's own d or f shells, which wasn't calculated. In our tests in GaN, this method's emission peaks were 0.15 to 0.9 eV too low.", "At a charge of −2 at least one starting structure didn't settle, or rearranged the whole cell, and is left out. Where Fe has a partly filled d or f shell, its levels are less sure, since r²SCAN misplaces such a shell. The spin isn't settled, since with three unpaired electrons the charge of +2 lies only about 0.10 eV higher than with five. At a charge of +3 a state with two unpaired electrons lay lowest in PBEsol, but had some of its charge in a band. So the one that was kept, with no unpaired electrons, may be an excited state, and that charge more stable than it seems.", "The last two electrons at a charge of −3 were also put into the perfect crystal, with their distortion, and relaxed as the defect was. That test has VASP's energies. Their level there is 2.82 eV above the valence-band top. The defect's own level can't be set directly against that, since its size correction puts the whole charge at the guest. With the guest and the pair corrected as two point charges instead, the defect binds each electron 0.09 eV less deeply than the perfect crystal does. The crystal may also hold a deeper pair of another kind, which wasn't sought.", "The energy at a charge of +2 turns on whether one of its orbitals shifts with a band edge from r²SCAN to HSE06, so neither that nor its levels are settled. At a charge of −3 the last two electrons are bound hardly more deeply, if at all, than a pair that the perfect crystal holds by itself. So they may well be the host's, and that charge isn't counted. Whether a charge more positive than +1 is stable isn't known, since that turns on an energy that this method can't give. Whether a charge more negative than −1 is stable isn't known, since that turns on an energy that this method can't give.", "These numbers aren't settled, and are only for information. With the Fermi level at the valence-band top, the formation energy came out at 1.40 eV at a charge of +3, 0.21 eV at +2, 6.72 eV at −2 and 9.21 eV at −3. Counted from the valence-band top, the runs put the level (+2/+1) at 0.42 eV and the level (−1/−3) at 2.94 eV.", "O₂ is taken as no richer than at 1000 K and 1 bar, and all else is at 0 K. With the Fermi level less than 0.61 eV below the conduction-band bottom its energy is below zero, so it would form until it had pushed the Fermi level back. No growth is in equilibrium with so unstable a crystal. Its own atoms' chemical potentials are on average 0.05 eV higher than those that are used, and one element's may be many times that, which would shift the formation energies, but not the levels.", "Another form of this crystal is 2 meV per atom lower, so this one may be unstable to a distortion that this supercell can't hold.", "The remaining notes are on the crystal's structure and ground state.", "Without spin–orbit coupling, a wide gap in r²SCAN of an oxide of Bi is typically within about 10% of the measured edge of absorption."]}, "run_times": {"this_property": ["Our DFT code, r²SCAN single point, 9 runs: from 16 s (20 atoms, 36 k-points) to 2.8 min (80 atoms, 1 k-point, spin-polarised, charged cell) on 4 vCPUs (Intel Xeon), summing to 14 min.", "Our DFT code, HSE06 single point with band energies (20 atoms, 24 k-points, bands at 3 k-points): 76 s on 16 vCPUs (AMD EPYC).", "Our DFT code, r²SCAN single point with band energies (20 atoms, 64 k-points, bands at 4 k-points): 13 s on 4 vCPUs (AMD EPYC).", "Our DFT code, r²SCAN DFPT Γ-point phonons, permittivity and Born charges with their ground state (20 atoms, 36 k-points, further k-points of its own for the field's response): 62 s on 16 vCPUs (AMD EPYC).", "pydefect, finite-size charge corrections, 46 runs: 2 to 3 s each on 4 vCPUs, summing to 1.7 min.", "Its runs, timed or not, include those on the perfect crystal, and any on an element, but not those behind its hull of competing phases."]}}